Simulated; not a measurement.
{"formula": "AgZr4S8", "space_group": "R-3m", "property": "orbital make-up of the electronic states", "method": {"name": "r²SCAN, with Löwdin's projections of the states", "program": "our DFT code", "known_error": "In our tests on 61 crystals, our DFT code and VASP agreed within 0.05 eV on a centre and 1 point on a share nine times in ten, but another choice of orbitals often changes a share by 10 to 60% of itself, and typically moves a centre by 0.1 eV, or by 0.3 for an early metal's d and 0.7 for a metal's p."}, "notes": ["Our DFT code projects the states on free atoms' orbitals, made orthogonal by Löwdin's method, and our own script averages over energy, so counts and shares are approximate.", "A shell's centre is the mean energy of the middle 80% of its filled states, over all its element's atoms, and its marks are the means around their 10% and 90% points. Its count includes its share of the bonds, so a formally empty shell has one too.", "Energies are from the Fermi level, and states are counted down to −12 eV, or −17 for Zr 4d and S 3p. A shell may have gaps between its marks, so its centre is a mean and needn't be a level. Weight in a distant band can pull a mark far out, and the centre too.", "Densities of states are of both spins, and are converged to about 5%, except beside narrow peaks and in dips. Those at the Fermi level are averaged over about 0.1 eV, so beside a steep edge they take in its tail.", "The rest of the states lies in shells that aren't named, such as most elements' outer s, or in no orbital, as between the atoms. Most metals' empty p shells aren't projected on, so their neighbours' counts and shares take in part of that weight."], "values": {"filled_shells": {"Ag 4d": {"electrons_per_atom": 9.9, "centre_eV": -4.12, "lower_mark_eV": -5.4, "upper_mark_eV": -2.4}, "Zr 4d": {"electrons_per_atom": 2.6, "centre_eV": null, "lower_mark_eV": null, "upper_mark_eV": -1.8}, "S 3p": {"electrons_per_atom": 4.6, "centre_eV": -3.9, "lower_mark_eV": -5.5, "upper_mark_eV": -2.2}}, "states_at_the_fermi_level_per_eV_per_atom": 0.41, "mean_states_per_eV_per_atom_in_ranges_from_the_fermi_level": {"−1.5 to 0 eV": 0.051, "−0.3 to 0 eV": 0.25, "0 to 0.3 eV": 0.45, "0 to 1.5 eV": 0.56}, "shares_at_the_fermi_level_percent": {"Zr 4d": 74, "S 3p": 18, "Ag 4d": 1, "the rest": 8}, "states_at_the_fermi_level_per_eV_per_atom_of_its_element": {"Ag 4d": 0.046, "Zr 4d": 0.99, "S 3p": 0.12}}, "structure": {"cell": {"a": 7.343, "c": 19.442}, "sites": [["Ag", "3a", 0, 0, 0], ["Zr", "3b", 0, 0, 0.5], ["Zr", "9d", 0.5, 0, 0.5], ["S", "6c", 0, 0, 0.2416], ["S", "18h", 0.166, 0.834, 0.576]], "relaxed_in": "r²SCAN", "starting_structure": "a calculated one from the Alexandria database"}, "ground_state": {"method": "r²SCAN", "program": "our DFT code", "energy_above_hull_meV_per_atom": 55, "magnetic_order": "none"}, "notes_on_the_results": {"notes": ["Part of Zr 4d lies far down, among the s bands, which pull its lower mark down to −11.1 eV, and can pull its centre too, which comes out at −4.65 eV, so neither is given as a value.", "Within 1.5 eV of the Fermi level the density of states, per eV and atom and averaged over about 0.1 eV, is highest (0.77) at +0.55 eV. Unaveraged, it is under 0.002, as in a gap or a very light band, from about −1.48 to −0.38 eV.", "The remaining notes are on the crystal's structure and ground state.", "Another structure of this formula, one built by analogy with a form of CuZr₄S₈, in space group F-43m, lies 36 meV per atom below the crystal.", "The ground state's Fermi level lies about 0.4 eV above a gap of about 1.1 eV, with 1 electron between them for every 13 atoms."]}, "run_times": {"this_property": ["Our DFT code, r²SCAN single point with density of states (13 atoms, 6×6×6 k-mesh, 11×11×11 k-mesh for the density of states): 21 s on 16 vCPUs (AMD EPYC)."]}}